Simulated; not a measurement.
{"formula": "NaLiTiS3", "space_group": "P2_1/m", "property": "relaxed structure and formation energy", "method": {"name": "r²SCAN", "program": "dft", "known_error": "On compounds other than oxides and halides in our tests, it missed measured formation enthalpies by 0.06 eV per atom and volumes by 1.6% on average. Its competing phases and elements may have used any of our builds. Put on one zero, their energies agreed within 0.13 meV per atom in nine of ten, but about one magnetic run in fifty ended in another state."}, "notes": ["The hull is built from a list of measured and predicted phases of these elements, in the same method. Most of those were relaxed by a learned potential and then loosely by DFT, which in a few left the potential's cell as it was.", "In our tests the cohesive energies of 22 transition metals missed by 0.4 eV per atom on average, and a compound carries its elements' errors in proportion.", "A label such as S1 counts that element's sites, in the structure's order.", "Our list of phases has no other structure of this formula, so none was compared."], "structure": {"cell": {"a": 6.896, "b": 3.554, "c": 9.013, "beta": 89.34}, "sites": [["Na", "2e", 0.075, 0.25, 0.334], ["Li", "2e", 0.7121, 0.25, 0.0143], ["Ti", "2e", 0.3992, 0.25, 0.6861], ["S", "2e", 0.1356, 0.25, 0.834], ["S", "2e", 0.4253, 0.25, 0.1845], ["S", "2e", 0.7059, 0.25, 0.4861]], "relaxed_in": "r²SCAN", "before_relaxation": {"source": "a calculated one from the Alexandria database", "space_group": "P2_1/m", "cell": {"a": 7.028, "b": 3.557, "c": 9.05, "beta": 90.38}, "sites": [["Na", "2e", 0.0719, 0.25, 0.3316], ["Li", "2e", 0.6972, 0.25, 0.0165], ["Ti", "2e", 0.4018, 0.25, 0.6853], ["S", "2e", 0.1465, 0.25, 0.8337], ["S", "2e", 0.4196, 0.25, 0.1858], ["S", "2e", 0.7033, 0.25, 0.4867]]}}, "values": {"formation_energy_eV_per_atom": -1.512, "energy_above_hull_meV_per_atom": 17, "cohesive_energy_eV_per_atom": 4.21, "band_gap_eV": 1.04, "gap_is_direct": false, "least_direct_gap_eV": 1.17, "density_g_per_cm3": 2.62, "volume_Å3_per_atom": 18.41, "magnetic_order": "none", "dimensions_of_bonding": 3, "is_polar": false, "nearest_neighbours_Å": {"Ti–S": 2.24, "Li–S": 2.48, "Na–S": 2.75}, "neighbours": {"Na": "6 S at 2.75 to 2.88 Å [NaS₆ octahedron, angles 77 to 102°]", "Li": "5 S (2 at 2.48, 1 at 2.49 and 2 at 2.70 Å) [LiS₅ square pyramid]", "Ti": "6 S at 2.24 to 2.76 Å [TiS₆ octahedron, uneven bonds, angles 80 to 98°]", "S1": "1 Ti at 2.24 Å, 2 Li at 2.48 Å and 2 Na at 2.76 Å", "S2": "2 Ti at 2.45 Å, 3 Li (1 at 2.49 and 2 at 2.70 Å) and 1 Na at 2.75 Å", "S3": "3 Ti (2 at 2.47 and 1 at 2.76 Å) and 3 Na (2 at 2.85 and 1 at 2.88 Å)"}, "shortest_distances_of_other_pairs_Å": {"Li–Ti": 3.32, "Li–Li": 3.44, "Na–Na": 3.55, "Ti–Ti": 3.55, "Na–Ti": 3.73, "Na–Li": 3.84}, "lowest_mixture_of_other_formulas": [{"formula": "Li2TiS3", "space_group": "C2/m", "share_of_atoms": 0.5, "formation_energy_eV_per_atom": -1.552, "structure_is_from": "Alexandria"}, {"formula": "Na2TiS3", "space_group": "C2/m", "share_of_atoms": 0.5, "formation_energy_eV_per_atom": -1.505, "structure_is_by_analogy": true}], "energy_above_that_mixture_meV_per_atom": 17}, "notes_on_the_results": {"notes": ["DFT reaches this structure both by itself and after a learned potential has taken the relaxation's first steps. No distortion of lower symmetry was looked for, except any that an order of spins or orbitals brings, so the crystal may be unstable against one.", "Through its 6 S, Na shares edges with 4 Na, 1 Li and 5 Ti, and corners with 5 Li and 3 Ti. Through its 5 S, Li shares edges with 1 Na, 4 Li and 3 Ti, and corners with 5 Na and 2 Ti. Through its 6 S, Ti shares edges with 5 Na, 3 Li and 4 Ti, and corners with 3 Na and 2 Li.", "The formation energy is relative to bcc Na, bcc Li, ω-Ti (lower in r²SCAN than its usual form) and orthorhombic S₈.", "No moments survive from a start with parallel spins.", "The band gap is indirect, from a point near k = (0, 0.12, 0) to a point near k = (0.17, 0, −0.17). At their nearest, the two edges' k-points lie 0.29 Å⁻¹ apart. The least direct gap lies at a point near k = (0, 0.09, 0). Here k is in the reciprocal axes of the conventional cell.", "At its size, the gap in r²SCAN is typically 20 to 40% too narrow, by our tests, and can be under half the real one."]}, "run_times": {"relaxation_and_ground_state": ["The learned potential PET-MAD, first guess at the structure, which DFT may not use (12 atoms): 16 s on 4 vCPUs (AMD EPYC).", "r²SCAN single point, 3 runs (12 atoms): from 9 s (40 k-points, spin-polarised) to 10 s (168 k-points) on 4 vCPUs (AMD EPYC), summing to 28 s.", "r²SCAN relaxation, 2 runs (12 atoms): 8 s (30 k-points, 5 steps) and 14 s (40 k-points, 9 steps) on 4 vCPUs (AMD EPYC).", "r²SCAN single point with band energies (12 atoms, 40 k-points, bands at 96 k-points): 24 s on 16 vCPUs (Intel Xeon).", "r²SCAN single point with band energies, 3 runs (12 atoms, 40 k-points): from 4 s (bands at 8 k-points) to 12 s (bands at 16 k-points) on 4 vCPUs, summing to 22 s.", "Together these used 12 vCPU-minutes."]}}